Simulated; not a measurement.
{"formula": "Ag7SeS3", "space_group": "Cm", "property": "plasma frequency and Fermi velocity", "method": {"name": "r²SCAN", "program": "The DFT code and BoltzTraP2 26.3.1", "known_error": "In our tests on 28 metals, its plasma frequencies missed the measured ones by 13% in the median and were mostly too high, most of all in the magnets Fe and FeSn, at 1.7 and 2.6 times the measured."}, "notes": ["BoltzTraP2 interpolated the bands from 728 irreducible k-points. The sums over the Fermi surface are at 300 K, without spin–orbit coupling. The plasma frequency is Drude's, unscreened. All electrons are taken to have one mean free path λ, which isn't calculated. Correlations that make electrons heavier are left out."], "values": {"plasma_frequency_eV": 1.72, "rms_fermi_velocity_1e5_m_per_s": 2.63, "resistivity_times_mean_free_path_1e-16_ohm_m2": 46.4, "lowest_plasma_frequency_eV": 0.89, "highest_plasma_frequency_eV": 2.42, "resistivity_times_mean_free_path_along_best_axis_1e-16_ohm_m2": 23.4, "resistivity_times_mean_free_path_along_worst_axis_1e-16_ohm_m2": 161}, "structure": {"cell": {"a": 8.978, "b": 8.04, "c": 7.447, "beta": 122.19}, "sites": [["Ag", "2a", 0, 0, 0], ["Ag", "2a", 0.1059, 0, 0.4555], ["Ag", "2a", 0.4977, 0, 0.0335], ["Ag", "4b", 0.3069, 0.288, 0.1426], ["Ag", "4b", 0.4955, 0.2127, 0.619], ["Se", "2a", 0.7903, 0, 0.4012], ["S", "2a", 0.3085, 0, 0.3218], ["S", "4b", 0.3192, 0.2433, 0.8185]], "relaxed_in": "r²SCAN", "starting_structure": "a calculated one from the Alexandria database"}, "ground_state": {"method": "r²SCAN", "program": "dft", "energy_above_hull_meV_per_atom": 41, "magnetic_order": "none"}, "notes_on_the_results": {"notes": ["The plasma frequency is 2.42 eV along b, 1.51 at 9° from the normal to the ab plane and 0.89 at 9° from a, with a root mean square of 1.72. On their own k-mesh, these sums have 0.34 states per eV and atom at the Fermi level.", "The resistivity times λ is 23.4 × 10⁻¹⁶ Ω m² along b, 63.7 at 7° from the normal to the ab plane and 161 at 7° from a, with a harmonic mean of 46.4."]}, "run_times": {"this_property": ["r²SCAN single point with band energies, 5 runs (11 atoms, 200 k-points): from 19 s (bands at 97 k-points) to 44 s (bands at 728 k-points) on 16 vCPUs (AMD EPYC), summing to 2.5 min.", "BoltzTraP2, band interpolation and Boltzmann transport, 3 runs (11 atoms, 3 bands): from 2 s (257 irreducible k-points) to 4 s (728 irreducible k-points) on 4 vCPUs (AMD EPYC), summing to 9 s.", "Together these used 40 vCPU-minutes."]}}